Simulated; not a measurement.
{"formula": "BaYAgTeSe2", "space_group": "Cmcm", "property": "lattice thermal conductivity", "of": {"temperature_K": 300}, "method": {"name": "harmonic phonons by finite displacements in r²SCAN+rVV10", "program": "Our DFT code for the forces and phonopy 4.13 for the interpolation, with our own scripts for the force constants and sums", "known_error": "In our tests of r²SCAN, 11 of 136 crystals with a measured structure had an imaginary mode, and in 7 crystals whose lowest mode was at 20i to 73i cm⁻¹, VASP's lay within 9 cm⁻¹ of it."}, "notes": ["Wavevectors q are in the reciprocal axes of the conventional cell. After ≡ comes the shortest equivalent one.", "The values leave out spin–orbit coupling.", "The remaining notes are on the crystal's structure and ground state.", "r²SCAN+rVV10 puts Cu's and Ag's filled d levels too high, so such a compound's gap is typically 0.6 to 1.1 eV too narrow, and can close.", "With spin–orbit coupling a gap in r²SCAN+rVV10 is usually too narrow, so it needn't be nearer the real one than the gap without."], "values": {"conductivity_W_per_m_K": null}, "structure": {"cell": {"a": 4.293, "b": 14.589, "c": 11.178}, "sites": [["Ag", "4c", 0, 0.4723, 0.25], ["Ba", "4c", 0, 0.772, 0.25], ["Y", "4a", 0, 0, 0], ["Te", "4c", 0, 0.0909, 0.25], ["Se", "8f", 0, 0.3703, 0.0561]], "relaxed_in": "r²SCAN+rVV10", "starting_structure": "a calculated one from the Open Quantum Materials Database"}, "ground_state": {"method": "r²SCAN+rVV10", "program": "our DFT code", "energy_above_hull_meV_per_atom": 68, "magnetic_order": "none"}, "notes_on_the_results": {"notes": ["No conductivity was calculated, since the Boltzmann equation needs every phonon to be real.", "There are imaginary modes at 2 of the 6 wavevectors that were calculated. The lowest calculated mode is 24i cm⁻¹ at the zone-boundary point q = (1, 0, 0) ≡ (0, 1, 0). It has 30% of its kinetic energy on Ba, 24% on Se, 20% on Te, 16% on Y and 10% on Ag, and moves the atoms mostly along c. Ba moves furthest. So the crystal would probably distort at 0 K, unless zero-point motion prevents it. Heat can make such a structure stable, which harmonic phonons can't show."]}, "run_times": {"this_property": ["Our DFT code, r²SCAN+rVV10 single point (12 atoms, 96 k-points): 22 s on 4 vCPUs (AMD EPYC).", "Our DFT code, r²SCAN+rVV10 single point, 56 runs: from 14 s (12 atoms, 96 k-points) to 50 s (24 atoms, 48 k-points) on 16 vCPUs (AMD EPYC), summing to 31 min.", "Our DFT code, r²SCAN DFPT permittivity and Born charges with their ground state (12 atoms, 80 k-points, 240-point k-mesh for the density and further k-points of its own for the field's response): 75 s on 16 vCPUs (AMD EPYC).", "phonopy, phonon spectrum and thermal properties from given force constants (12 atoms): 4 s on 4 vCPUs (AMD EPYC).", "phonopy, phonon density of states from given force constants (12 atoms): 3 s on 4 vCPUs (AMD EPYC).", "Together these used 8.6 vCPU-hours."]}}